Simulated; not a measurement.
{"formula": "RbKCrS3", "space_group": "C2/c", "property": "electric field gradients and quadrupole couplings", "method": {"name": "r²SCAN+rVV10", "program": "dft", "known_error": "In our tests on 74 crystals, none a known magnet or with a U, 83 quadrupole couplings lay typically 10% from the measured ones, but small ones can be far off, and in four salts with nearly degenerate d orbitals Fe's Mössbauer splittings were mostly 1.6 to 3 times too large."}, "notes": ["The gradients are for atoms at rest. Vzz is the tensor's principal value of largest size. A coupling is the size of eQVzz/h, for the isotope's tabulated quadrupole moment Q (Stone, IAEA, INDC(NDS)-0833, 2021). A site's number counts its element's sites in the structure's order.", "The gradients are those of the magnetic state, whose order, uneven filling of the orbitals or slight distortion can give a site a gradient or an asymmetry that the structure's symmetry forbids. Where it makes a site's atoms differ, the largest is given. An NQR line leaves out the hyperfine field of that order, which would split it.", "The remaining notes are on the crystal's structure and ground state.", "Without a U, the gap in r²SCAN+rVV10 of a compound with moments on an open d shell can be several times too narrow.", "r²SCAN+rVV10 can choose the wrong magnetic order, or give one to a crystal that really has none."], "caution": "The crystal's structure or ground state is in some doubt; see the notes after the results.", "values": {"sites": {"Rb": {"Vzz_1e21_V_per_m2": -3.04, "asymmetry": 0.09, "isotope": "87Rb", "quadrupole_coupling_size_MHz": 9.82, "highest_NQR_line_MHz": 4.92}, "K": {"Vzz_1e21_V_per_m2": 1.54, "asymmetry": 0.54, "Vzz_axis": "at 90° to its shortest bond (to S)", "isotope": "39K", "quadrupole_coupling_size_MHz": 2.25, "highest_NQR_line_MHz": 1.18}, "Cr": {"Vzz_1e21_V_per_m2": -5.73, "asymmetry": 0.69, "isotope": "53Cr", "quadrupole_coupling_size_MHz": 20.8, "highest_NQR_line_MHz": 11.2}, "S1": {"Vzz_1e21_V_per_m2": -7.89, "asymmetry": 0.13, "isotope": "33S", "quadrupole_coupling_size_MHz": 13.2, "highest_NQR_line_MHz": 6.64}, "S2": {"Vzz_1e21_V_per_m2": 4.33, "asymmetry": 0.33, "isotope": "33S", "quadrupole_coupling_size_MHz": 7.27, "highest_NQR_line_MHz": 3.7}}}, "structure": {"cell": {"a": 7.05, "b": 14.393, "c": 6.468, "beta": 106.11}, "sites": [["Rb", "4e", 0, 0.2494, 0.25], ["K", "4e", 0, 0.5981, 0.25], ["Cr", "4e", 0, 0.9581, 0.25], ["S", "4e", 0, 0.8053, 0.25], ["S", "8f", 0.2042, 0.0429, 0.5048]], "relaxed_in": "r²SCAN+rVV10", "starting_structure": "a calculated one from the Alexandria database"}, "ground_state": {"method": "r²SCAN+rVV10", "program": "dft", "energy_above_hull_meV_per_atom": 78, "magnetic_order": "ferromagnetic", "kind_of_order_is_decided_in_this_method": false}, "notes_on_the_results": {"notes": ["The remaining notes are on the crystal's structure and ground state.", "The magnetic order is undecided, since the lowest states are too close to rank with confidence.", "The gap depends on the order: in r²SCAN+rVV10 and on the same k-points, another state, with opposed spins and no net moment, has a gap that is 0.07 eV wider."]}, "run_times": {"this_property": ["r²SCAN+rVV10 single point with electric field gradients (12 atoms, 160 k-points, spin-polarised): 19 s on 16 vCPUs (AMD EPYC)."]}}